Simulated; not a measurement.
{"formula": "BaPd12B6", "space_group": "R-3m", "property": "optical response and colour of a metal", "method": {"name": "r²SCAN", "program": "dft", "known_error": "In our tests on 21 metals, its reflectance near 633 nm missed the measured one by 4 percentage points in the median, but by 19 to 28 in copper, TiN and AuAl₂, and in an earlier test by 38 in VN."}, "notes": ["The spectrum is that of independent particles, without local fields or spin–orbit coupling. The free electrons' damping isn't calculated, but taken as 0.1 eV. The transitions between bands are smeared by 0.1 eV, and their lifetimes, which would smooth peaks and dips, are left out.", "A reflectance is a flat surface's at normal incidence, and the colour is that of its mirror reflection in daylight. They and ε are means over polarisations. The film is free-standing and has that mean ε, and the sunlight is AM1.5G. The sphere is far smaller than the wavelength, and a value for a range is a mean over photon energy.", "The lowest plasmon is taken as the first energy at which ε₁ rises through zero with an ε₂ under 2, or under 5 if that zero is sharp. The strongest peak of energy loss can lie far higher. Over 8 eV ε₁ often grazes zero, so the plasmon can be many eV wide, and another zero could have counted. Its energy hasn't been tested against measurement."], "values": {"unscreened_plasma_energy_of_free_electrons_eV": 3.21, "least_unscreened_plasma_energy_over_polarisations_eV": 2.96, "polarisation_of_plasmon_and_onset": "across c", "lowest_plasmon_eV": 19.69, "interband_onset_eV": null, "reflectance_percent": {"450 nm": 48, "550 nm": 53, "633 nm": 53, "650 nm": 52}, "permittivity_at_633_nm": {"ε1": -1.2, "ε2": 18}, "interband_ε2": {"0.5 eV": 63, "0.75 eV": 39, "1 eV": 35, "1.25 eV": 30, "1.5 eV": 26, "2 eV": 17, "3 eV": 11, "5 eV": 6.2}, "plasmonic_quality_−ε1/ε2_at_633_nm": 0.07, "colour_CIELAB": {"L*": 78, "a*": -1, "b*": 4, "C*": 4}, "sunlight_absorbed_by_an_opaque_piece_percent": 42, "daylight_through_a_10_nm_film_percent": 27, "width_of_hyperbolic_range_eV": 0.0, "absorption_of_a_small_sphere_in_water_um2_per_um3": {"400 to 700 nm": 18, "700 to 1350 nm": 5.7}, "mean_interband_ε2_from_800_to_2500_nm": 37}, "structure": {"cell": {"a": 10.603, "c": 8.108}, "sites": [["Ba", "3a", 0, 0, 0], ["Pd", "18g", 0.3708, 0, 0.5], ["Pd", "18h", 0.0921, 0.9079, 0.3704], ["B", "18h", 0.134, 0.866, 0.6374]], "relaxed_in": "r²SCAN", "starting_structure": "a guess, made by putting other elements into another crystal's structure, and relaxing or resizing it with learned potentials"}, "ground_state": {"method": "r²SCAN", "program": "dft", "energy_above_hull_meV_per_atom": 64, "magnetic_order": "none"}, "notes_on_the_results": {"notes": ["The free electrons' plasma energy is 3.21 eV (3.3 across c and 3.0 along c). The plasmon is given for light polarised across c, where the crystal conducts best. That polarisation's ε₁ first rises through zero at 1.75 eV, but with an ε₂ of 14 that is too damped to count as a plasmon. The lowest zero that is sharp, or has little loss, is the plasmon at 19.69 eV.", "For light polarised across c, the ε₂ of the transitions between bands is already over 1 at 0.3 eV, the lowest energy that is looked at, so no onset is given. A clear window, in which it stays under 1 just above the plasmon, is looked for only where the plasmon lies under 5 eV.", "At 633 nm, by axis, ε is 2.3 + 16i across c and −8.2 + 22i along c. Depending on the polarisation, it reflects 47% across c and 63% along c, a contrast of 16 points.", "The absorption of a small sphere of it in water has no strong, clear peak between 0.5 and 5 eV, but rises to 63 μm² per μm³ by 5 eV. The sphere's plasmon needs ε₁ near −3.5 and a small ε₂.", "From 3.84 eV to 5.26 eV, ε₁ is negative for one polarisation and positive for another, and that is the widest of several such stretches. But to count as hyperbolic it has to be larger in size than ε₂ in both, and no such range is 0.05 eV wide. Within that stretch it comes nearest at 4.12 eV, where ε is −1.4 + 7.5i across c and 0.94 + 7.2i along c."]}, "run_times": {"this_property": ["r²SCAN single point with independent-particle optics (19 atoms, 208 k-points, 271 bands, k·p interpolation between the k-points): 2.7 min on 4 vCPUs (AMD EPYC)."]}}